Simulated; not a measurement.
{"material": "amorphous SiO₂/largely crystalline HfO₂ with an oxide layer of 75% Y and 25% B", "family": "dipole layers between amorphous silica and largely crystalline hafnia", "design": {"dopant": "Y", "codopant": "B", "share": 25}, "added_cations_1e14_per_cm2": {"B": 1.81, "Y": 5.44}, "method": "Learned potentials made this structure. NEP89 quenched the two films, and PET-MAD relaxed them, and then, with every mass set to 25 u, melted the middle of the stack at 5000 K, held it at 3200 K for 4.5 ps, cooled it to 1400 K in 9 ps and then to 100 K, and relaxed it. r²SCAN at 500 eV (PAW, Γ point, dipole correction) then relaxed it for up to 12 steps, towards 0.12 eV/Å. Atoms tagged 0 stayed where the potentials put them, and those tagged 2 moved as one body. The undoped stacks' and crystalline oxides' values were calculated beforehand in the DFT code, with the same PAW files. A threshold shift is the vacuum step of a blank, which is the same stack with a layer of HfO₂, less this stack's.", "check_against_measurements": "This method missed its check: for six elements, differences between mean shifts were 0.32 V off, where 0.25 was allowed and predicting no change gives 0.44. That supports a large change's direction, and not its size. The other quantities are unchecked. No measured shift was compared for B. Measured with Y alone, in other stacks: −0.14 V for 0.1 nm of its oxide, and −0.22 V for 0.7 nm (Zheng et al., IEEE Transactions on Electron Devices, 2022).", "limits": "There is no silicon channel, gate metal or fixed charge, and the layer was put at the interface by hand. The potentials have no explicit long-range electrostatics. PET-MAD's energies favour large dipoles more than r²SCAN's do, so it probably exaggerates differences between layers. The slab's free faces can set its gap. The melt's height is fixed by an assumed volume for each oxide, which the added thickness mostly repeats.", "note": "This is one small glass. Its step scatters from glass to glass by 0.6 to 1.2 V, depending on the layer, so only the mean of many is a prediction. A state's shares are as the DFT code divides it among the atoms, and another division would give other shares.", "zero_of_the_shifts": "The blank only adds HfO₂ to HfO₂, which should shift nothing, yet its vacuum step lies 0.26 ± 0.05 V from that of the stack with no layer, for an unknown cause. So the zero of these shifts is unsure by about that much, and those from the blank were mostly more negative than the measured ones.", "threshold_shift_of_all_cells_V": {"mean": -0.289, "standard_error": 0.069, "cells": 127, "mean_from_the_stack_with_no_layer": -0.021}, "r2SCAN": {"vacuum_step_hafnia_less_silica_eV": -1.921, "slab_gap_eV": 3.86, "highest_filled_state_shares": {"O": 0.96, "Si": 0.03, "Hf": 0.0, "B": 0.0, "Y": 0.01}, "lowest_empty_state_shares": {"O": 0.42, "Si": 0.01, "Hf": 0.44, "B": 0.0, "Y": 0.13}, "threshold_shift_V": 0.304, "largest_force_left_eV_per_angstrom": 0.087, "dopants": {"B": {"effective_coordination_number": 2.96, "oxygen_bond_angstrom": 1.375, "share_of_its_oxygens_on_Si": 0.67, "share_of_its_oxygens_on_Hf": 0.33}, "Y": {"effective_coordination_number": 5.04, "oxygen_bond_angstrom": 2.255, "share_of_its_oxygens_on_Si": 0.39, "share_of_its_oxygens_on_Hf": 0.79}}, "Si_O_Si_bridges": 38, "oxygens_on_one_Si": 20, "O_O_bonds": 0}, "structure_from_the_learned_potentials": {"cell_angstrom": [10.5, 10.5, 29.0], "elements": "O O O O Si O Si O O O O O Si O O Si Si Si O Si Si O O O Si O Si O O Si O O O Si O O O O O Si Si O O Si O O O O O Si Si O O O O O O Si Si O Si O O O Si Si O O Si O O Si O O Hf Hf O O O O O O O O O Hf Hf O Hf O Hf Hf Hf Hf O O Hf O Hf O O O O O O O O Hf Hf O Hf Hf Hf O O O Hf O O O O O O Hf O Hf O O O O O O Hf Hf O O O Hf O O O O Hf Hf O B Y O Y O Y O O Y O Y O O B Y O O O O", "tags": "10110000110111101011100100001110110111110001000101110100000011100101001011211212112221121211122221221211121222221122222121121111121221211112221211111111111111111111", "positions_angstrom": [[4.028, 8.509, 10.353], [8.443, 6.073, 7.871], [9.422, 6.154, 10.639], [5.161, 10.376, 11.86], [9.724, 2.888, 8.352], [2.887, 0.908, 8.056], [4.263, 3.494, 7.024], [10.034, 6.24, 5.861], [0.777, 9.262, 10.169], [2.687, 10.344, 15.942], [4.219, 4.968, 6.357], [1.27, 7.476, 13.818], [3.554, 1.75, 9.311], [5.495, 6.524, 10.03], [3.613, 6.247, 13.12], [7.697, 0.242, 5.882], [2.507, 1.362, 15.376], [8.454, 5.959, 6.238], [7.24, 1.419, 11.286], [3.269, 5.184, 11.852], [6.08, 5.293, 10.869], [3.634, 6.554, 8.219], [2.22, 6.694, 6.055], [1.96, 4.372, 12.207], [1.938, 1.7, 6.97], [7.77, 4.581, 5.647], [6.352, 8.117, 6.141], [4.83, 7.526, 5.997], [7.299, 4.771, 9.924], [6.053, 0.521, 10.654], [9.852, 1.085, 12.06], [3.028, 2.708, 6.268], [8.901, 8.788, 9.007], [8.779, 5.44, 9.362], [8.655, 2.882, 7.165], [9.26, 1.913, 9.586], [5.716, 7.916, 12.507], [6.639, 5.713, 12.404], [2.61, 1.498, 10.589], [8.788, 1.931, 11.133], [7.491, 9.409, 8.525], [9.236, 10.458, 5.438], [0.541, 7.594, 7.956], [2.892, 7.559, 13.819], [6.641, 9.567, 5.409], [3.904, 3.24, 8.617], [10.012, 4.357, 8.987], [6.712, 9.787, 9.871], [6.643, 8.289, 7.724], [3.974, 6.987, 9.722], [5.069, 2.921, 16.099], [3.246, 8.864, 12.83], [7.672, 0.173, 7.516], [5.682, 9.714, 16.759], [0.144, 10.117, 7.723], [0.609, 8.67, 5.554], [5.844, 3.1, 6.853], [0.024, 8.908, 8.804], [0.727, 7.261, 6.355], [7.322, 1.73, 5.33], [9.453, 6.106, 15.254], [4.725, 4.464, 11.412], [2.902, 6.184, 10.62], [1.306, 0.767, 5.798], [0.179, 10.134, 6.093], [4.585, 8.878, 11.85], [0.671, 2.4, 7.771], [4.547, 4.044, 17.194], [3.73, 6.478, 6.622], [7.495, 7.1, 5.595], [5.088, 1.305, 9.661], [7.357, 3.101, 6.236], [9.301, 1.466, 16.265], [3.442, 10.345, 18.615], [7.529, 7.147, 23.242], [3.62, 9.05, 17.058], [8.057, 3.391, 18.382], [8.677, 1.897, 23.67], [2.397, 2.125, 19.474], [9.003, 3.648, 21.857], [10.355, 2.009, 20.048], [0.046, 3.661, 17.994], [3.427, 5.393, 23.668], [1.029, 3.644, 21.664], [0.99, 8.896, 23.623], [1.044, 7.094, 19.394], [9.958, 1.218, 14.249], [8.678, 8.895, 23.67], [1.232, 3.651, 19.682], [6.278, 3.649, 21.658], [1.695, 4.361, 16.698], [1.711, 0.311, 19.542], [5.939, 7.058, 19.52], [7.53, 3.647, 23.244], [3.433, 8.9, 23.667], [6.237, 8.898, 23.612], [4.869, 8.899, 22.137], [0.076, 9.589, 13.744], [10.121, 8.897, 22.148], [3.432, 1.897, 23.666], [6.097, 1.985, 16.929], [3.748, 3.647, 21.849], [5.201, 6.924, 17.39], [7.956, 0.497, 18.464], [4.866, 5.453, 20.021], [3.753, 7.148, 21.857], [9.967, 7.21, 18.144], [4.868, 1.899, 22.137], [7.532, 0.146, 23.244], [0.988, 1.898, 23.625], [10.12, 1.898, 22.149], [2.282, 3.646, 23.247], [9.211, 9.164, 18.379], [7.715, 1.261, 14.346], [9.002, 7.15, 21.852], [6.232, 5.398, 23.614], [2.282, 7.147, 23.248], [6.279, 7.146, 21.656], [1.031, 7.15, 21.663], [5.175, 1.931, 20.023], [3.752, 0.15, 21.85], [2.021, 5.2, 18.568], [8.492, 9.392, 16.444], [2.287, 0.147, 23.249], [0.056, 8.864, 20.007], [9.436, 1.908, 18.226], [8.698, 3.432, 11.746], [2.913, 5.108, 15.396], [9.826, 3.094, 14.026], [0.985, 5.401, 23.616], [8.263, 5.977, 16.41], [8.675, 5.4, 23.667], [4.866, 5.397, 22.139], [4.682, 5.722, 15.776], [6.236, 1.9, 23.611], [7.4, 8.328, 18.672], [2.307, 8.017, 18.223], [7.402, 0.602, 16.197], [4.999, 8.742, 20.037], [9.005, 0.147, 21.858], [1.031, 0.146, 21.668], [6.28, 0.146, 21.657], [9.022, 5.233, 18.273], [10.116, 5.4, 22.143], [5.795, 3.987, 15.055], [0.171, 8.324, 14.153], [5.759, 0.093, 19.222], [9.701, 7.679, 14.906], [10.341, 4.863, 12.154], [0.231, 0.174, 18.196], [6.973, 7.88, 16.376], [0.175, 5.373, 15.993], [1.769, 2.406, 16.384], [1.4, 0.09, 11.692], [4.025, 2.012, 15.256], [7.709, 3.594, 13.751], [10.317, 5.368, 19.995], [1.568, 1.259, 14.046], [6.139, 6.78, 13.151], [5.983, 3.727, 19.254], [3.592, 7.688, 15.293], [6.128, 6.72, 14.534], [8.972, 5.463, 13.864], [7.419, 5.678, 19.264]]}, "structure_after_r2SCAN": {"cell_angstrom": [10.5, 10.5, 29.0], "elements": "O O O O Si O Si O O O O O Si O O Si Si Si O Si Si O O O Si O Si O O Si O O O Si O O O O O Si Si O O Si O O O O O Si Si O O O O O O Si Si O Si O O O Si Si O O Si O O Si O O Hf Hf O O O O O O O O O Hf Hf O Hf O Hf Hf Hf Hf O O Hf O Hf O O O O O O O O Hf Hf O Hf Hf Hf O O O Hf O O O O O O Hf O Hf O O O O O O Hf Hf O O O Hf O O O O Hf Hf O B Y O Y O Y O O Y O Y O O B Y O O O O", "tags": "10110000110111101011100100001110110111110001000101110100000011100101001011211212112221121211122221221211121222221122222121121111121221211112221211111111111111111111", "positions_angstrom": [[4.122, 8.564, 10.253], [8.443, 6.073, 7.871], [9.436, 6.198, 10.577], [5.205, 10.462, 11.815], [9.724, 2.888, 8.352], [2.887, 0.908, 8.056], [4.263, 3.494, 7.024], [10.034, 6.24, 5.861], [0.819, 9.216, 10.148], [2.982, 10.402, 15.644], [4.219, 4.968, 6.357], [1.446, 7.47, 13.699], [3.597, 1.751, 9.281], [5.558, 6.536, 9.94], [3.831, 6.279, 12.994], [7.697, 0.242, 5.882], [2.774, 1.41, 15.076], [8.454, 5.959, 6.238], [7.293, 1.473, 11.238], [3.407, 5.186, 11.78], [6.144, 5.293, 10.754], [3.634, 6.554, 8.219], [2.22, 6.694, 6.055], [2.12, 4.37, 12.166], [1.938, 1.7, 6.97], [7.77, 4.581, 5.647], [6.352, 8.117, 6.141], [4.83, 7.526, 5.997], [7.338, 4.721, 9.833], [6.106, 0.581, 10.602], [9.942, 1.065, 11.949], [3.028, 2.708, 6.268], [8.903, 8.792, 9.009], [8.792, 5.45, 9.334], [8.655, 2.882, 7.165], [9.277, 1.84, 9.507], [5.89, 7.999, 12.332], [6.747, 5.758, 12.243], [2.7, 1.516, 10.582], [8.859, 1.903, 11.053], [7.491, 9.409, 8.525], [9.236, 10.458, 5.438], [0.541, 7.594, 7.956], [3.062, 7.568, 13.675], [6.641, 9.567, 5.409], [3.904, 3.24, 8.617], [10.012, 4.357, 8.987], [6.748, 9.8, 9.887], [6.643, 8.289, 7.724], [4.039, 7.026, 9.679], [5.309, 2.99, 15.847], [3.38, 8.876, 12.708], [7.672, 0.173, 7.516], [5.979, 9.781, 16.46], [0.144, 10.117, 7.723], [0.609, 8.67, 5.554], [5.844, 3.1, 6.853], [0.024, 8.908, 8.804], [0.727, 7.261, 6.355], [7.322, 1.73, 5.33], [9.643, 6.133, 14.972], [4.823, 4.448, 11.302], [2.982, 6.234, 10.608], [1.306, 0.767, 5.798], [0.179, 10.134, 6.093], [4.717, 8.936, 11.734], [0.671, 2.4, 7.771], [4.831, 4.117, 16.95], [3.73, 6.478, 6.622], [7.495, 7.1, 5.595], [5.145, 1.308, 9.568], [7.357, 3.101, 6.236], [9.529, 1.582, 16.011], [3.734, 10.422, 18.319], [7.89, 7.231, 22.91], [3.931, 9.136, 16.776], [8.34, 3.472, 18.074], [9.038, 1.981, 23.338], [2.711, 2.205, 19.093], [9.364, 3.732, 21.525], [10.717, 2.058, 19.73], [0.32, 3.716, 17.698], [3.788, 5.477, 23.336], [1.39, 3.728, 21.332], [1.351, 8.98, 23.291], [1.355, 7.168, 19.058], [10.218, 1.308, 14.058], [9.04, 8.979, 23.338], [1.567, 3.724, 19.347], [6.639, 3.733, 21.326], [1.9, 4.401, 16.356], [1.983, 0.401, 19.206], [6.264, 7.14, 19.19], [7.891, 3.731, 22.912], [3.794, 8.984, 23.335], [6.598, 8.982, 23.28], [5.23, 8.983, 21.805], [0.327, 9.623, 13.591], [10.482, 8.981, 21.816], [3.793, 1.981, 23.334], [6.329, 2.051, 16.688], [4.11, 3.731, 21.517], [5.527, 7.008, 17.121], [8.237, 0.563, 18.181], [5.184, 5.543, 19.702], [4.114, 7.232, 21.525], [10.28, 7.287, 17.806], [5.23, 1.983, 21.805], [7.893, 0.23, 22.912], [1.349, 1.982, 23.293], [10.481, 1.982, 21.817], [2.643, 3.73, 22.915], [9.533, 9.234, 18.038], [7.947, 1.372, 14.119], [9.363, 7.234, 21.52], [6.593, 5.482, 23.282], [2.643, 7.231, 22.916], [6.64, 7.23, 21.324], [1.392, 7.234, 21.331], [5.488, 2.018, 19.712], [4.113, 0.234, 21.518], [2.297, 5.269, 18.197], [8.793, 9.507, 16.134], [2.648, 0.23, 22.917], [0.396, 8.96, 19.667], [9.702, 1.982, 17.952], [8.836, 3.43, 11.584], [3.186, 5.125, 15.144], [10.1, 3.171, 13.794], [1.346, 5.485, 23.284], [8.486, 5.996, 16.149], [9.036, 5.484, 23.335], [5.227, 5.48, 21.807], [4.931, 5.796, 15.551], [6.597, 1.984, 23.279], [7.734, 8.39, 18.338], [2.618, 8.087, 17.915], [7.64, 0.679, 15.939], [5.334, 8.825, 19.712], [9.366, 0.231, 21.526], [1.392, 0.23, 21.336], [6.641, 0.23, 21.325], [9.316, 5.298, 17.988], [10.477, 5.484, 21.811], [6.029, 4.052, 14.803], [0.361, 8.351, 13.97], [6.059, 0.186, 18.916], [9.824, 7.719, 14.645], [10.523, 4.845, 11.913], [0.519, 0.258, 17.843], [7.296, 7.958, 16.073], [0.397, 5.444, 15.681], [1.994, 2.439, 16.065], [1.54, 0.042, 11.613], [4.277, 2.091, 14.98], [7.915, 3.639, 13.565], [10.643, 5.448, 19.674], [1.825, 1.286, 13.759], [6.312, 6.856, 12.958], [6.282, 3.811, 18.934], [3.803, 7.716, 15.119], [6.352, 6.813, 14.336], [9.149, 5.497, 13.596], [7.748, 5.754, 19.002]]}, "run_times": ["melt and quench of 2 cells with the learned potential PET-MAD, 64 runs (164 atoms): 1,966 to 5,581 s each on 4 vCPUs (AMD EPYC, Intel Xeon).", "r²SCAN relaxation, 127 runs (164 atoms): 121 to 955 s each on 16 vCPUs (AMD EPYC, Intel Xeon).", "HSE06 single point, 4 runs (164 atoms): 541 to 671 s each on 16 vCPUs (AMD EPYC)."]}